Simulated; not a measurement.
{"formula": "InBi5", "space_group": "Cmmm", "property": "Bader charges", "method": {"name": "r²SCAN+rVV10, with Bader's analysis of the density", "program": "our DFT code", "known_error": "In our tests on over 100 crystals, our DFT code's and VASP's mean charges of an element differed by 0.01 e in the median, and by about 0.3 e at most, in perchlorates, where our DFT code's match a calculation with all the electrons."}, "notes": ["Sites are numbered by element in the order of the structure's list, and are given only where an element's atoms differ by 0.05 e or more.", "A Bader charge is not an oxidation state: in a salt it's usually smaller, and in an alloy it also counts how the atoms share the space.", "Our own script averages the atoms' charges, and gives any maximum of the density on a bond between two like atoms of a non-metal or metalloid to those atoms.", "Electrons between the atoms, as in an electride, count as an atom's unless the density has a maximum there.", "The values leave out spin–orbit coupling."], "caution": "The crystal's structure or ground state is in some doubt; see the notes after the results.", "values": {"mean_charges_e": {"In": 0.25, "Bi": -0.05}, "charges_of_unlike_sites_e": {"Bi1": -0.15, "Bi2": -0.07, "Bi3": 0.02}, "mean_basin_volumes_Å3": {"In": 27.9, "Bi": 31.4}}, "structure": {"cell": {"a": 5.263, "b": 17.145, "c": 4.099}, "sites": [["In", "2a", 0, 0, 0], ["Bi", "2c", 0.5, 0, 0.5], ["Bi", "4i", 0, 0.3494, 0], ["Bi", "4j", 0, 0.1885, 0.5]], "relaxed_in": "r²SCAN+rVV10", "starting_structure": "a calculated one from the Alexandria database"}, "ground_state": {"method": "r²SCAN+rVV10", "program": "our DFT code", "energy_above_hull_meV_per_atom": 163, "magnetic_order": "none"}, "notes_on_the_results": {"notes": ["The remaining notes are on the crystal's structure and ground state.", "Started from a learned potential's guess instead, DFT relaxes the crystal into another form, with space group Cmmm and 31.86 Å³ per atom, which is 7 meV per atom lower, and which the energy above the hull doesn't count."]}, "run_times": {"this_property": ["Our DFT code, r²SCAN+rVV10 single point with Bader charges (6 atoms, 480 k-points): 23 s on 4 vCPUs (Intel Xeon)."]}}